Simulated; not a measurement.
{"fragment": "HCOO", "formula": "CHO2", "covered_by": "CH2CHCH2*, 3 in the cell, or 2.8 a nm²", "face": "Rh(211)", "about": "Part of a network of reactions for the thermal atomic layer deposition of Rh on itself. The slab was cut from the crystal at rev-vdW-DF2's lattice (a = 3.811 Å), and is 8.4 Å thick, with its lowest 50% of atoms held. It has (111) terraces three atoms wide, between (100) steps. In rev-vdW-DF2's tests of this slab with Cl, CO and an adatom, a finer k-mesh than the energies' moved an energy of adsorption by up to 0.02 eV (1.3%), a wider cell (where the site was the same) by 0.006 eV (0.4%), and more held layers by 0.03 eV (1.7%), where the percentages are of those energies' mean size. The clean slab has no moment in rev-vdW-DF2, but r²SCAN+rVV10 has a magnetic state that is 2 meV an atom lower, which isn't used.", "method": "Plane-wave PAW DFT in our DFT code. rev-vdW-DF2 made the structures and vibrations, from starts that learned potentials proposed, and r²SCAN+rVV10, optB88-vdW and RPBE are single points on those structures. optB88-vdW is close kin to rev-vdW-DF2, so their agreement shows little. RPBE has no dispersion, so it binds large fragments too weakly, to the slab and to each other. A star marks what is adsorbed. Energies are electronic, with no zero-point energy unless they say so. PET-MAD ran with D3 dispersion. The slab is Rh72, with its lowest 36 atoms held, in a cell of 1.07 nm² by 25 Å, with a dipole correction. Its k-mesh is 2×2 shifted for structures and 3×3 for energies, which are extrapolated from a Gaussian smearing of 0.2 eV. Each energy had a search for lower electronic states. rev-vdW-DF2's also tested for a magnet, and the other methods have spin only where it found one. In a bond or a structure the slab's atoms are marked (s) and the layer's (l), and z is from the slab's highest atom under the layer alone. Atoms count as bonded within 1.22 times the sum of their covalent radii plus 0.1 Å, and hollows of different stacking aren't told apart. Wavenumbers are with the slab held still, so by the reduced mass the stretch of a bond to one of its atoms is too low, by up to about half where that atom is much the lighter. The layer is held still too, so the stretch of a heavy atom's bond to one of its light atoms can be several times too low. The layer's copies are spectators, and whatever the equation names is added to them. Every structure has that same count, which stay whole on the slab but are arranged anew, and its energy is taken against the layer alone, as its own search arranged it, which needn't be the lowest way. What is added can squeeze the spectators into the rest of a small cell, which can cost more than on a wide face at this coverage. Only a metal atom that is added, bare or in a complex, may bond to spectators, and not if one of its ligands is their like. Any other bond to one counts as another species, and so as another step. Whether such a layer would form, or last at a process's temperature, isn't tested here.", "the_layer_alone_in_rev-vdW-DF2": {"copies_by_their_bonds": {"C to 1 Rh (×3)": 3}}, "known_errors": ["Against 9 binding energies of H, O and small molecules on Ru, Rh and Ir, derived from measurements, the mean absolute error was 0.33 eV (29% of the mean size) in rev-vdW-DF2, 0.49 (43%) in r²SCAN+rVV10, 0.33 (29%) in optB88-vdW and 0.29 (25%) in RPBE. In rev-vdW-DF2, all of them were too strong. RPBE's error is mostly that of NH₃ and two alkanes, which it binds too weakly or not at all. In rev-vdW-DF2, 7 differences between them of over 0.2 eV (0.61 on average) were 25% off, and 100% had the right sign. So rev-vdW-DF2 missed our pass mark (0.2 eV and 25%, with differences under 50% off and 85% right in sign). Trends between faces are barely tested. No measured case had a halogen, a precursor or a large ligand, or was on Mo or a compound.", "That check is of clean faces. Among spectators only two values were checked, water's binding among O on Ru and CO's barrier to burning among O on Rh (with 0.44 of a layer, against the measured 0.5), and the mean absolute error was 0.18 eV (20% of the mean size) in rev-vdW-DF2, 0.33 (37%) in r²SCAN+rVV10, 0.18 (21%) in optB88-vdW and 0.27 (30%) in RPBE. These are too few for a pass.", "A lower arrangement may exist. A fragment that is no step's reactant has seldom had such a start.", "Of 161 random states and tops on covered faces, a search twice as long from another seed found one lower by over 0.1 eV for 29 (18%), by 1.12 eV at most, and only a higher one for 25. It found one for 1 of the 2 that had none.", "In 14 random cases with no spin in the narrower cells, VASP's r²SCAN+rVV10 gave the saddles' heights over their two ends within 0.008 eV of this program's on average (1.0% of their mean size), and 0.04 eV at worst."], "search": "The learned potential PET-MAD relaxed 68 starts, and then 32 changes to the lowest. Some were set aside, as it bonded to a spectator (5 starts). Another learned potential relaxed the lowest again. DFT relaxed 4 of the proposed structures.", "reaction": "2 H2O(g) + CH4(g) → HCOO* + 3.5 H2(g)", "its_energy_eV": {"covered": {"rev-vdW-DF2": 1.01, "r²SCAN+rVV10": 1.07, "optB88-vdW": 0.83, "RPBE": 2.18, "range": "1.35 eV, 106% of their mean size (0.24 eV without RPBE)", "signs": "agree"}, "clean": {"rev-vdW-DF2": 0.7, "r²SCAN+rVV10": 0.77, "optB88-vdW": 0.56, "RPBE": 1.43}}, "rise_from_the_clean_face_eV": {"rev-vdW-DF2": 0.31, "r²SCAN+rVV10": 0.3, "optB88-vdW": 0.27, "RPBE": 0.75, "range": "0.48 eV, 118% of their mean size (0.04 eV without RPBE)", "signs": "agree"}, "in_rev-vdW-DF2": {"bonded": "O to 1 Rh (×2)", "bonded_on_the_clean_face": "O to 1 Rh (×2)", "bonds_to_the_slab_Å": {"O1–Rh(s)": [2.1], "O4–Rh(s)": [2.1]}, "own_bonds_Å": {"O1–C2": 1.26, "C2–H3": 1.11, "C2–O4": 1.26}, "bader_charge_e": -0.6, "bader_charges_e": {"O1": -1.12, "C2": 1.58, "H3": 0.06, "O4": -1.12}, "work_function_eV": {"the_layer_alone": 4.25, "with_it": 4.19}, "wavenumbers_cm-1": "65 109 159 293 297 326 748 957 1305 1324 1508 2926", "to_the_nearest_spectators_Å": ["O1–H(l) 2.12", "O4–H(l) 2.19", "C2–H(l) 2.75"], "structure_Å": "O1 0.00 0.00 2.03; C2 -0.93 0.64 2.60; H3 -0.93 0.63 3.70; O4 -1.87 1.28 2.04; Rh(s) 0.09 -0.28 -0.05; Rh(s) -2.00 1.43 -0.06; H(l) 1.14 -1.73 2.48; H(l) -2.79 3.25 2.30; H(l) 0.43 2.59 1.22"}, "run_times": ["a search for a fragment's layers with the learned potential PET-MAD (152 atoms): 5,100 s on 16 vCPUs (AMD EPYC).", "anneals by molecular dynamics, and relaxations with a learned potential, and not DFT (96 atoms): 37 s on one shared H100.", "relaxations with a learned potential, and not DFT, 2 runs (96 to 100 atoms): 2 s each on one shared H100.", "rev-vdW-DF2 relaxation of a slab in our DFT code, 8 runs (96 to 100 atoms): 135 to 557 s each on 16 vCPUs (AMD EPYC, Intel Xeon).", "rev-vdW-DF2 single point on a slab in our DFT code, with a search for lower electronic states, 4 runs (96 to 100 atoms): 27 to 535 s each on 16 vCPUs (AMD EPYC).", "a search for a fragment's poses with the learned potential PET-MAD (76 atoms): 474 s on 16 vCPUs (AMD EPYC).", "a search for a fragment's poses among spectators with the learned potential PET-MAD (100 atoms): 702 s on 16 vCPUs (Intel Xeon).", "r²SCAN+rVV10 single point on a slab in our DFT code, with a search for lower electronic states, 2 runs (96 to 100 atoms): 300 to 517 s each on 16 vCPUs (Intel Xeon).", "optB88-vdW single point on a slab in our DFT code, with a search for lower electronic states, 2 runs (96 to 100 atoms): 71 to 161 s each on 16 vCPUs (AMD EPYC, Intel Xeon).", "RPBE single point on a slab in our DFT code, with a search for lower electronic states, 2 runs (96 to 100 atoms): 71 to 90 s each on 16 vCPUs (Intel Xeon).", "rev-vdW-DF2 force constants of an adsorbate by finite differences in our DFT code (100 atoms): 460 s on 16 vCPUs (AMD EPYC)."]}